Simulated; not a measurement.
{"formula": "Fr2NaLuCl6", "space_group": "Fm-3m", "property": "band gap", "method": {"name": "HSE06, without phonons or spin–orbit coupling, but for the values that name the coupling", "program": "dft"}, "notes": ["The change that spin–orbit coupling makes to the gap is from HSE06 made self-consistent with it.", "The remaining notes are on the crystal's structure and ground state.", "Nearly all the compounds of Fr from which the hull is built are copies of like elements' compounds, so a missing competing phase is likelier than usual."], "structure": {"cell": {"a": 10.618}, "sites": [["Fr", "8c", 0.25, 0.25, 0.25], ["Na", "4a", 0, 0, 0], ["Lu", "4b", 0.5, 0.5, 0.5], ["Cl", "24e", 0.2576, 0, 0]], "relaxed_in": "r²SCAN+rVV10", "starting_structure": "a guess, made by putting other elements into another crystal's structure, with its cell estimated from like compounds, by learned potentials and a fit to DFT's volumes"}, "values": {"band_gap_eV": 6.73, "gap_type": "direct", "valence_top_at": "Γ", "conduction_bottom_at": "Γ", "least_direct_gap_eV": 6.73, "band_gap_with_spin_orbit_eV": 6.71, "least_direct_gap_with_spin_orbit_eV": 6.71}, "ground_state": {"method": "r²SCAN+rVV10", "program": "dft", "energy_above_hull_meV_per_atom": 0, "band_gap_eV": 5.97, "band_gap_with_spin_orbit_eV": 5.88, "magnetic_order": "none"}, "notes_on_the_results": {"on_the_method": {"known_error": "In our tests on 19 halides to which it gave over 6 eV, HSE06 was 2 eV narrower than the measured gap on average."}}, "run_times": {"this_property": ["HSE06 single point with band energies (10 atoms, 16 k-points, bands at 2 k-points): 19 s on 16 vCPUs (Intel Xeon).", "HSE06 single point (10 atoms, 16 k-points): 9 s on 16 vCPUs (Intel Xeon).", "HSE06+SOC single point (10 atoms, 16 k-points): 2.8 min on 32 vCPUs (Intel Xeon).", "Together these used 98 vCPU-minutes."]}}